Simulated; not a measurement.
{"formula": "InF3", "space_group": "R-3c", "property": "the band gap in LAK, TASK, mTASK or HLE17, semilocal stand-ins for a hybrid", "method": {"name": "a meta-GGA made for gaps, starting from the crystal as relaxed in r²SCAN", "program": "VASP 6.6.1", "settings": {"functional": "HLE17"}, "run_in": "HLE17", "in_general": "Each meta-GGA is self-consistent on the ground state's structure and magnetic order, without spin–orbit coupling. In our tests against measured gaps, mean errors for s–p semiconductors and wide-gap insulators were: TASK +0.1 and −0.5 eV, mTASK +0.4 and +0.5, LAK −0.2 and −2.4, HLE17 −0.3 and −1.7, and r²SCAN −0.6 and −2.5. All were low for oxides with empty d shells, and TASK averaged −0.7 in oxides and fluorides. VASP gives the levels, and our own scripts find the band edges. Any check in GPAW calls Libxc through a wrapper of our own for LAK and HLE17, and makes some of its PAW files afresh.", "caveats": ["HLE17's authors scaled its exchange and correlation empirically, partly to match semiconductors' measured band gaps, and this crystal may have been among those used."]}, "structure": {"cell": {"a": 5.296, "c": 14.602}, "sites": [["In", "6b", 0, 0, 0], ["F", "18e", 0.3671, 0, 0.25]], "relaxed_in": "r²SCAN", "starting_structure": "a measured one from the Crystallography Open Database"}, "values": {"band_gap_in_HLE17_in_eV": 5.58, "excess_of_the_least_direct_gap_over_the_band_gap_in_HLE17_in_eV": 0.01}, "notes_on_the_results": {"notes": ["Band gap in HLE17, by VASP, on the structure that r²SCAN gave: 5.58 eV, indirect, from the zone-boundary point k = (0, 0.5, 1) to Γ. The least direct gap is 5.59 eV, at Γ. Here k is in the reciprocal axes of the conventional cell.", "Band gap in r²SCAN itself, by our DFT code in the ground state: 5.13 eV, indirect, from the zone-boundary point k = (0, 0.5, 1) to Γ."]}, "run_times": {"this_calculation": ["VASP, HLE17 ground state and band-edge search (8 atoms, 108 k-points): 2.0 min on 16 vCPUs (AMD EPYC)."]}}